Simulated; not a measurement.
{"material": "amorphous Nb₀.₉Hf₀.₁O₂.₄₅ on 4H-SiC", "family": "amorphous insulators on GaN and silicon carbide", "design": {"channel": "4H-SiC", "host": "Nb", "guest": "Hf", "share": 0.1, "nitrogen": 0}, "what": "one periodic stack of amorphous Nb₀.₉Hf₀.₁O₂.₄₅ and 4H-SiC(0001), with two interfaces", "formula": "Hf3Nb24C120H24O78Si120", "method": "Quenched from the melt with the learned potential PET-MAD, and partly relaxed in r²SCAN with the channel's inner planes held. The barriers use this stack's line-up, HSE06 edges for the channel, and dielectric-dependent PBE0 edges for the vibrating glass. The channel is two mirrored halves, whose backs are capped with hydrogen and face each other across a gap.", "check_against_measurements": {"summary": "Barriers for holes were compared with 18 photoemission values from three groups, mostly of simple oxides on GaN. A change of insulator within one group's values was 0.63 eV off, against 1.03 eV for predicting no change, but among the metal oxides alone it was hardly better than predicting no change. Barriers for electrons failed the same check (1.6 eV off, no better than no change), and oxynitrides, the interface's own dipole and the other properties are unchecked.", "properties": {"barrier for holes": {"bar": "missed, with an error in a change of 0.63 eV, where 0.5 was allowed and predicting no change gives 1.03", "least_change_taken_as_resolved": "0.65 eV"}}, "failed": {"barrier for electrons": "an error in a change of 1.63 eV, against a bar of 0.50 and 1.60 for predicting no change"}}, "known_limit": "Against 12 measured cases on GaN and SiC, ten of this method's conduction edges were within about 0.8 eV, as often high as low. MgO's was about 3 eV too low, and that of an oxide of Al and Ti 1.5 eV too high. So a change in the barrier for electrons between insulators was no better than predicting none.", "caveats": ["By our own rule, a cell is partly crystallised if its cations' strongest Bragg peak is over half a perfect crystal's. Glassy ones have 0.15 to 0.4 of it, and some lie between.", "The hybrid's gaps of these glasses can miss those of real films by about 2 eV either way. Silica's is 9.9 eV against a measured 8.9 (Afanas'ev and Stesmans, 2000), and MgO's barriers on GaN are 2.3 eV for holes and 0.1 for electrons, against a measured 1.2 and 2.8 (Supardan and colleagues, 2019)."], "quench_ps": 13.8, "partly_crystallised": false, "strongest_bragg_peak_of_the_cations": 0.354, "barriers_ev": {"electrons": 0.141, "holes": 2.074}, "r2scan_gap_at_one_k_point_ev": 1.398, "largest_force_left_ev_angstrom": 1.273, "structure_from_learned_potential": {"lattice_angstrom": [[9.228, 5.328, 0.0], [-9.228, 5.328, 0.0], [0.0, 0.0, 47.825]], "sites_fractional": [["Si", 0.0007, 0.5039, 0.5728], ["Si", 0.1679, 0.8329, 0.5726], ["Si", 0.9994, 0.0018, 0.5734], ["Si", 0.1689, 0.3356, 0.5757], ["Si", 0.3314, 0.6678, 0.573], ["Si", 0.339, 0.1694, 0.5727], ["Si", 0.5013, 0.4989, 0.5727], ["Si", 0.6703, 0.8373, 0.5734], ["Si", 0.5011, 0.0011, 0.5718], ["Si", 0.6704, 0.338, 0.5724], ["Si", 0.8349, 0.6674, 0.5733], ["Si", 0.835, 0.1696, 0.5705], ["C", 0.1666, 0.6672, 0.559], ["C", 0.3343, 0.0005, 0.5599], ["C", 0.1687, 0.1687, 0.5615], ["C", 0.3338, 0.5008, 0.561], ["C", 0.5014, 0.8338, 0.5605], ["C", 0.5032, 0.3348, 0.5589], ["C", 0.668, 0.669, 0.5608], ["C", 0.8347, 0.0022, 0.559], ["C", 0.6674, 0.1691, 0.5597], ["C", 0.8352, 0.5022, 0.5591], ["C", 0.0012, 0.8358, 0.5607], ["C", 0.0035, 0.3369, 0.5606], ["Si", 0.1663, 0.6665, 0.5201], ["Si", 0.3333, 1.0, 0.5203], ["Si", 0.1669, 0.1673, 0.5211], ["Si", 0.3329, 0.4997, 0.5209], ["Si", 0.5001, 0.833, 0.5205], ["Si", 0.5006, 0.3337, 0.52], ["Si", 0.6668, 0.6671, 0.5208], ["Si", 0.8335, 0.0, 0.52], ["Si", 0.6665, 0.1672, 0.52], ["Si", 0.8336, 0.5005, 0.5201], ["Si", 0.0001, 0.8337, 0.5207], ["Si", 0.0014, 0.3343, 0.5206], ["C", 0.1667, 0.5, 0.5073], ["C", 0.3333, 0.8333, 0.5073], ["C", 0.1667, 1.0, 0.5073], ["C", 0.3333, 0.3333, 0.5073], ["C", 0.5, 0.6667, 0.5073], ["C", 0.5, 0.1667, 0.5073], ["C", 0.6667, 0.5, 0.5073], ["C", 0.8333, 0.8333, 0.5073], ["C", 0.6667, 1.0, 0.5073], ["C", 0.8333, 0.3333, 0.5073], ["C", 0.0, 0.6667, 0.5073], ["C", 0.0, 0.1667, 0.5073], ["Si", 0.1667, 0.5, 0.4677], ["Si", 0.3333, 0.8333, 0.4677], ["Si", 0.1667, 1.0, 0.4677], ["Si", 0.3333, 0.3333, 0.4677], ["Si", 0.5, 0.6667, 0.4677], ["Si", 0.5, 0.1667, 0.4677], ["Si", 0.6667, 0.5, 0.4677], ["Si", 0.8333, 0.8333, 0.4677], ["Si", 0.6667, 1.0, 0.4677], ["Si", 0.8333, 0.3333, 0.4677], ["Si", 0.0, 0.6667, 0.4677], ["Si", 0.0, 0.1667, 0.4677], ["C", 0.1667, 0.6667, 0.4545], ["C", 0.3333, 0.0, 0.4545], ["C", 0.1667, 0.1667, 0.4545], ["C", 0.3333, 0.5, 0.4545], ["C", 0.5, 0.8333, 0.4545], ["C", 0.5, 0.3333, 0.4545], ["C", 0.6667, 0.6667, 0.4545], ["C", 0.8333, 0.0, 0.4545], ["C", 0.6667, 0.1667, 0.4545], ["C", 0.8333, 0.5, 0.4545], ["C", 0.0, 0.8333, 0.4545], ["C", 0.0, 0.3333, 0.4545], ["Si", 0.1667, 0.6667, 0.4151], ["Si", 0.3333, 0.0, 0.4151], ["Si", 0.1667, 0.1667, 0.4151], ["Si", 0.3333, 0.5, 0.4151], ["Si", 0.5, 0.8333, 0.4151], ["Si", 0.5, 0.3333, 0.4151], ["Si", 0.6667, 0.6667, 0.4151], ["Si", 0.8333, 0.0, 0.4151], ["Si", 0.6667, 0.1667, 0.4151], ["Si", 0.8333, 0.5, 0.4151], ["Si", 0.0, 0.8333, 0.4151], ["Si", 0.0, 0.3333, 0.4151], ["C", 1.0, 0.5, 0.402], ["C", 0.1667, 0.8333, 0.402], ["C", 0.0, 0.0, 0.402], ["C", 0.1667, 0.3333, 0.402], ["C", 0.3333, 0.6667, 0.402], ["C", 0.3333, 0.1667, 0.402], ["C", 0.5, 0.5, 0.402], ["C", 0.6667, 0.8333, 0.402], ["C", 0.5, 1.0, 0.402], ["C", 0.6667, 0.3333, 0.402], ["C", 0.8333, 0.6667, 0.402], ["C", 0.8333, 0.1667, 0.402], ["Si", 1.0, 0.5, 0.3624], ["Si", 0.1667, 0.8333, 0.3624], ["Si", 0.0, 0.0, 0.3624], ["Si", 0.1667, 0.3333, 0.3624], ["Si", 0.3333, 0.6667, 0.3624], ["Si", 0.3333, 0.1667, 0.3624], ["Si", 0.5, 0.5, 0.3624], ["Si", 0.6667, 0.8333, 0.3624], ["Si", 0.5, 1.0, 0.3624], ["Si", 0.6667, 0.3333, 0.3624], ["Si", 0.8333, 0.6667, 0.3624], ["Si", 0.8333, 0.1667, 0.3624], ["C", 0.1667, 0.6667, 0.3492], ["C", 0.3333, 0.0, 0.3492], ["C", 0.1667, 0.1667, 0.3492], ["C", 0.3333, 0.5, 0.3492], ["C", 0.5, 0.8333, 0.3492], ["C", 0.5, 0.3333, 0.3492], ["C", 0.6667, 0.6667, 0.3492], ["C", 0.8333, 0.0, 0.3492], ["C", 0.6667, 0.1667, 0.3492], ["C", 0.8333, 0.5, 0.3492], ["C", 0.0, 0.8333, 0.3492], ["C", 0.0, 0.3333, 0.3492], ["H", 0.1667, 0.6667, 0.3269], ["H", 0.3333, 0.0, 0.3269], ["H", 0.1667, 0.1667, 0.3269], ["H", 0.3333, 0.5, 0.3269], ["H", 0.5, 0.8333, 0.3269], ["H", 0.5, 0.3333, 0.3269], ["H", 0.6667, 0.6667, 0.3269], ["H", 0.8333, 0.0, 0.3269], ["H", 0.6667, 0.1667, 0.3269], ["H", 0.8333, 0.5, 0.3269], ["H", 0.0, 0.8333, 0.3269], ["H", 0.0, 0.3333, 0.3269], ["Si", 0.0002, 0.4996, 0.0008], ["Si", 0.1624, 0.8302, 1.0], ["Si", 0.0081, 0.0046, 0.9988], ["Si", 0.158, 0.3326, 0.9971], ["Si", 0.3334, 0.6756, 0.9989], ["Si", 0.3376, 0.1736, 0.0002], ["Si", 0.4994, 0.5053, 0.9998], ["Si", 0.6656, 0.8349, 0.0002], ["Si", 0.5045, 0.0037, 0.9995], ["Si", 0.6659, 0.3382, 0.0001], ["Si", 0.8342, 0.6679, 0.9991], ["Si", 0.8311, 0.1671, 0.0004], ["C", 0.1659, 0.6674, 0.0137], ["C", 0.3333, 0.0007, 0.0117], ["C", 0.1692, 0.1724, 0.0126], ["C", 0.3291, 0.5026, 0.0108], ["C", 0.5013, 0.8367, 0.0136], ["C", 0.5008, 0.3393, 0.0137], ["C", 0.6676, 0.6693, 0.0127], ["C", 0.8359, 0.0011, 0.012], ["C", 0.6663, 0.1702, 0.0132], ["C", 0.8341, 0.5023, 0.0132], ["C", 0.9996, 0.835, 0.0129], ["C", 0.9971, 0.3326, 0.0135], ["Si", 0.1667, 0.6668, 0.0527], ["Si", 0.3332, 0.9999, 0.052], ["Si", 0.1671, 0.1681, 0.0521], ["Si", 0.3319, 0.5001, 0.0515], ["Si", 0.5, 0.8337, 0.0527], ["Si", 0.5, 0.3346, 0.0527], ["Si", 0.667, 0.6671, 0.0524], ["Si", 0.8341, 0.0001, 0.0521], ["Si", 0.6666, 0.1673, 0.0526], ["Si", 0.8334, 0.5004, 0.0525], ["Si", 0.9999, 0.8336, 0.0524], ["Si", 0.9997, 0.3331, 0.0526], ["C", 0.1667, 0.5, 0.0657], ["C", 0.3333, 0.8333, 0.0657], ["C", 0.1667, 1.0, 0.0657], ["C", 0.3333, 0.3333, 0.0657], ["C", 0.5, 0.6667, 0.0657], ["C", 0.5, 0.1667, 0.0657], ["C", 0.6667, 0.5, 0.0657], ["C", 0.8333, 0.8333, 0.0657], ["C", 0.6667, 1.0, 0.0657], ["C", 0.8333, 0.3333, 0.0657], ["C", 0.0, 0.6667, 0.0657], ["C", 0.0, 0.1667, 0.0657], ["Si", 0.1667, 0.5, 0.1053], ["Si", 0.3333, 0.8333, 0.1053], ["Si", 0.1667, 1.0, 0.1053], ["Si", 0.3333, 0.3333, 0.1053], ["Si", 0.5, 0.6667, 0.1053], ["Si", 0.5, 0.1667, 0.1053], ["Si", 0.6667, 0.5, 0.1053], ["Si", 0.8333, 0.8333, 0.1053], ["Si", 0.6667, 1.0, 0.1053], ["Si", 0.8333, 0.3333, 0.1053], ["Si", 0.0, 0.6667, 0.1053], ["Si", 0.0, 0.1667, 0.1053], ["C", 0.1667, 0.6667, 0.1185], ["C", 0.3333, 0.0, 0.1185], ["C", 0.1667, 0.1667, 0.1185], ["C", 0.3333, 0.5, 0.1185], ["C", 0.5, 0.8333, 0.1185], ["C", 0.5, 0.3333, 0.1185], ["C", 0.6667, 0.6667, 0.1185], ["C", 0.8333, 0.0, 0.1185], ["C", 0.6667, 0.1667, 0.1185], ["C", 0.8333, 0.5, 0.1185], ["C", 0.0, 0.8333, 0.1185], ["C", 0.0, 0.3333, 0.1185], ["Si", 0.1667, 0.6667, 0.158], ["Si", 0.3333, 0.0, 0.158], ["Si", 0.1667, 0.1667, 0.158], ["Si", 0.3333, 0.5, 0.158], ["Si", 0.5, 0.8333, 0.158], ["Si", 0.5, 0.3333, 0.158], ["Si", 0.6667, 0.6667, 0.158], ["Si", 0.8333, 0.0, 0.158], ["Si", 0.6667, 0.1667, 0.158], ["Si", 0.8333, 0.5, 0.158], ["Si", 0.0, 0.8333, 0.158], ["Si", 0.0, 0.3333, 0.158], ["C", 1.0, 0.5, 0.171], ["C", 0.1667, 0.8333, 0.171], ["C", 0.0, 0.0, 0.171], ["C", 0.1667, 0.3333, 0.171], ["C", 0.3333, 0.6667, 0.171], ["C", 0.3333, 0.1667, 0.171], ["C", 0.5, 0.5, 0.171], ["C", 0.6667, 0.8333, 0.171], ["C", 0.5, 1.0, 0.171], ["C", 0.6667, 0.3333, 0.171], ["C", 0.8333, 0.6667, 0.171], ["C", 0.8333, 0.1667, 0.171], ["Si", 1.0, 0.5, 0.2106], ["Si", 0.1667, 0.8333, 0.2106], ["Si", 0.0, 0.0, 0.2106], ["Si", 0.1667, 0.3333, 0.2106], ["Si", 0.3333, 0.6667, 0.2106], ["Si", 0.3333, 0.1667, 0.2106], ["Si", 0.5, 0.5, 0.2106], ["Si", 0.6667, 0.8333, 0.2106], ["Si", 0.5, 1.0, 0.2106], ["Si", 0.6667, 0.3333, 0.2106], ["Si", 0.8333, 0.6667, 0.2106], ["Si", 0.8333, 0.1667, 0.2106], ["C", 0.1667, 0.6667, 0.2238], ["C", 0.3333, 0.0, 0.2238], ["C", 0.1667, 0.1667, 0.2238], ["C", 0.3333, 0.5, 0.2238], ["C", 0.5, 0.8333, 0.2238], ["C", 0.5, 0.3333, 0.2238], ["C", 0.6667, 0.6667, 0.2238], ["C", 0.8333, 0.0, 0.2238], ["C", 0.6667, 0.1667, 0.2238], ["C", 0.8333, 0.5, 0.2238], ["C", 0.0, 0.8333, 0.2238], ["C", 0.0, 0.3333, 0.2238], ["H", 0.1667, 0.6667, 0.2461], ["H", 0.3333, 0.0, 0.2461], ["H", 0.1667, 0.1667, 0.2461], ["H", 0.3333, 0.5, 0.2461], ["H", 0.5, 0.8333, 0.2461], ["H", 0.5, 0.3333, 0.2461], ["H", 0.6667, 0.6667, 0.2461], ["H", 0.8333, 0.0, 0.2461], ["H", 0.6667, 0.1667, 0.2461], ["H", 0.8333, 0.5, 0.2461], ["H", 0.0, 0.8333, 0.2461], ["H", 0.0, 0.3333, 0.2461], ["O", 0.5288, 0.4638, 0.7164], ["Nb", 0.9272, 0.8878, 0.8824], ["Nb", 0.2666, 0.518, 0.8798], ["O", 0.6542, 0.3444, 0.9663], ["Nb", 0.1377, 0.9705, 0.8175], ["O", 0.6897, 0.863, 0.6076], ["O", 0.2059, 0.3739, 0.6918], ["O", 0.8152, 0.5125, 0.7765], ["O", 0.5003, 0.9199, 0.9171], ["O", 0.8961, 0.4478, 0.921], ["O", 0.7303, 0.8357, 0.7988], ["O", 0.5643, 0.2293, 0.9139], ["O", 0.4993, 0.4767, 0.6064], ["O", 0.9062, 0.0646, 0.8644], ["O", 0.0419, 0.0544, 0.9082], ["Nb", 0.1858, 0.1042, 0.9346], ["O", 0.6778, 0.0058, 0.6546], ["Nb", 0.4881, 0.3349, 0.6328], ["O", 0.1216, 0.3179, 0.9635], ["O", 0.4485, 0.5765, 0.8648], ["O", 0.1658, 0.3358, 0.6101], ["Nb", 0.867, 0.423, 0.8167], ["O", 0.2653, 0.9879, 0.9259], ["Nb", 0.6899, 0.4838, 0.7394], ["O", 0.8326, 0.1667, 0.6058], ["O", 0.6806, 0.3505, 0.607], ["O", 0.6546, 0.8335, 0.9655], ["O", 0.1788, 0.702, 0.918], ["O", 0.3572, 0.9269, 0.7231], ["Nb", 0.9165, 0.5146, 0.6983], ["O", 0.5179, 0.0026, 0.9652], ["O", 0.0634, 0.5024, 0.8027], ["O", 0.9771, 0.0051, 0.6077], ["O", 0.4134, 0.6154, 0.916], ["O", 0.0108, 0.6668, 0.6519], ["O", 0.0709, 0.9224, 0.8565], ["Hf", 0.5837, 0.7134, 0.8368], ["O", 0.408, 0.6838, 0.8126], ["O", 0.2212, 0.8371, 0.8236], ["O", 0.9876, 0.84, 0.7949], ["O", 0.5744, 0.0155, 0.7776], ["Nb", 0.699, 0.9917, 0.8027], ["Nb", 0.5793, 0.6596, 0.9331], ["O", 0.9963, 0.5154, 0.6073], ["Nb", 0.5246, 0.3303, 0.9356], ["O", 0.3535, 0.191, 0.9662], ["Nb", 0.9716, 0.3369, 0.9358], ["Nb", 0.2825, 0.7484, 0.7333], ["O", 0.8751, 0.1635, 0.806], ["O", 0.3653, 0.182, 0.6064], ["O", 0.2543, 0.737, 0.772], ["O", 0.3161, 0.0877, 0.7987], ["O", 0.2772, 0.4075, 0.7515], ["O", 0.6139, 0.9283, 0.8363], ["Nb", 0.6804, 0.9998, 0.9362], ["Hf", 0.9752, 0.6469, 0.937], ["O", 0.9369, 0.7562, 0.9071], ["Nb", 0.234, 0.6792, 0.8122], ["O", 0.836, 0.6545, 0.6071], ["Nb", 0.7919, 0.6638, 0.7943], ["Nb", 0.8372, 0.0325, 0.629], ["O", 0.0413, 0.0146, 0.9652], ["Nb", 0.1864, 0.693, 0.6338], ["O", 0.507, 0.0052, 0.6065], ["O", 0.6264, 0.5282, 0.9181], ["O", 0.7081, 0.6497, 0.7576], ["O", 0.914, 0.3396, 0.8464], ["O", 0.856, 0.4017, 0.6645], ["O", 0.5534, 0.303, 0.7548], ["O", 0.1495, 0.8071, 0.9657], ["O", 0.9872, 0.1635, 0.6546], ["O", 0.1734, 0.8217, 0.6066], ["Nb", 0.3226, 0.8443, 0.9381], ["O", 0.3138, 0.6721, 0.6068], ["O", 0.118, 0.4023, 0.9103], ["O", 0.7602, 0.7783, 0.8619], ["O", 0.3303, 0.2812, 0.9199], ["O", 0.8212, 0.1572, 0.9164], ["O", 0.5116, 0.1773, 0.6538], ["O", 0.8098, 0.3886, 0.7259], ["O", 0.8198, 0.6104, 0.7061], ["Nb", 0.5094, 0.0108, 0.6451], ["O", 0.2166, 0.6189, 0.8565], ["O", 0.338, 0.7107, 0.9653], ["O", 0.3376, 0.8438, 0.6559], ["O", 0.1092, 0.6278, 0.7115], ["O", 0.0958, 0.1238, 0.82], ["O", 0.1662, 0.5198, 0.6514], ["O", 0.7123, 0.8559, 0.9171], ["O", 0.6623, 0.4831, 0.6505], ["O", 0.8204, 0.1605, 0.966], ["O", 0.6688, 0.2713, 0.8103], ["Hf", 0.5127, 0.1615, 0.784], ["O", 0.8706, 0.5869, 0.8275], ["O", 0.0034, 0.4964, 0.9665], ["Nb", 0.3562, 0.4744, 0.7199], ["Nb", 1.0, 0.2105, 0.8411], ["O", 0.5072, 0.5217, 0.9654], ["O", 0.6246, 0.5758, 0.8152], ["O", 0.4014, 0.6734, 0.7196], ["Nb", 0.8357, 0.5146, 0.6339], ["Nb", 0.1645, 0.3433, 0.6524], ["O", 0.8419, 0.6649, 0.9651], ["O", 0.1781, 0.3451, 0.8588], ["O", 0.3379, 0.3285, 0.6526]]}, "structure_after_r2scan": {"lattice_angstrom": [[9.228, 5.328, 0.0], [-9.228, 5.328, 0.0], [0.0, 0.0, 47.825]], "sites_fractional": [["Si", 0.001, 0.5033, 0.5728], ["Si", 0.1682, 0.8329, 0.5727], ["Si", 0.9994, 0.0013, 0.5734], ["Si", 0.1692, 0.3351, 0.5757], ["Si", 0.3316, 0.6671, 0.573], ["Si", 0.3391, 0.1692, 0.5729], ["Si", 0.5017, 0.499, 0.5728], ["Si", 0.6701, 0.8368, 0.5735], ["Si", 0.501, 0.0007, 0.5718], ["Si", 0.6703, 0.3372, 0.5726], ["Si", 0.835, 0.6669, 0.5735], ["Si", 0.835, 0.1688, 0.5709], ["C", 0.1668, 0.667, 0.5591], ["C", 0.3343, 0.0005, 0.5599], ["C", 0.169, 0.1682, 0.5615], ["C", 0.3343, 0.5006, 0.561], ["C", 0.5012, 0.8334, 0.5605], ["C", 0.5033, 0.3347, 0.559], ["C", 0.6683, 0.6686, 0.5609], ["C", 0.8348, 0.0019, 0.559], ["C", 0.6676, 0.1686, 0.5598], ["C", 0.8352, 0.5016, 0.5593], ["C", 0.0012, 0.8352, 0.5608], ["C", 0.0034, 0.3362, 0.5608], ["Si", 0.1663, 0.6664, 0.5201], ["Si", 0.3331, 0.9999, 0.5203], ["Si", 0.167, 0.1671, 0.5211], ["Si", 0.333, 0.4996, 0.5209], ["Si", 0.5001, 0.8329, 0.5205], ["Si", 0.5007, 0.3336, 0.5201], ["Si", 0.6669, 0.667, 0.5208], ["Si", 0.8335, 1.0, 0.52], ["Si", 0.6666, 0.1671, 0.5201], ["Si", 0.8335, 0.5003, 0.5202], ["Si", 0.0001, 0.8336, 0.5207], ["Si", 0.0013, 0.3342, 0.5207], ["C", 0.1667, 0.5, 0.5073], ["C", 0.3333, 0.8333, 0.5073], ["C", 0.1667, 1.0, 0.5073], ["C", 0.3333, 0.3333, 0.5073], ["C", 0.5, 0.6667, 0.5073], ["C", 0.5, 0.1667, 0.5073], ["C", 0.6667, 0.5, 0.5073], ["C", 0.8333, 0.8333, 0.5073], ["C", 0.6667, 1.0, 0.5073], ["C", 0.8333, 0.3333, 0.5073], ["C", 0.0, 0.6667, 0.5073], ["C", 0.0, 0.1667, 0.5073], ["Si", 0.1667, 0.5, 0.4677], ["Si", 0.3333, 0.8333, 0.4677], ["Si", 0.1667, 1.0, 0.4677], ["Si", 0.3333, 0.3333, 0.4677], ["Si", 0.5, 0.6667, 0.4677], ["Si", 0.5, 0.1667, 0.4677], ["Si", 0.6667, 0.5, 0.4677], ["Si", 0.8333, 0.8333, 0.4677], ["Si", 0.6667, 1.0, 0.4677], ["Si", 0.8333, 0.3333, 0.4677], ["Si", 0.0, 0.6667, 0.4677], ["Si", 0.0, 0.1667, 0.4677], ["C", 0.1667, 0.6667, 0.4545], ["C", 0.3333, 0.0, 0.4545], ["C", 0.1667, 0.1667, 0.4545], ["C", 0.3333, 0.5, 0.4545], ["C", 0.5, 0.8333, 0.4545], ["C", 0.5, 0.3333, 0.4545], ["C", 0.6667, 0.6667, 0.4545], ["C", 0.8333, 0.0, 0.4545], ["C", 0.6667, 0.1667, 0.4545], ["C", 0.8333, 0.5, 0.4545], ["C", 0.0, 0.8333, 0.4545], ["C", 0.0, 0.3333, 0.4545], ["Si", 0.1667, 0.6667, 0.4151], ["Si", 0.3333, 0.0, 0.4151], ["Si", 0.1667, 0.1667, 0.4151], ["Si", 0.3333, 0.5, 0.4151], ["Si", 0.5, 0.8333, 0.4151], ["Si", 0.5, 0.3333, 0.4151], ["Si", 0.6667, 0.6667, 0.4151], ["Si", 0.8333, 0.0, 0.4151], ["Si", 0.6667, 0.1667, 0.4151], ["Si", 0.8333, 0.5, 0.4151], ["Si", 0.0, 0.8333, 0.4151], ["Si", 0.0, 0.3333, 0.4151], ["C", 1.0, 0.5, 0.402], ["C", 0.1667, 0.8333, 0.402], ["C", 0.0, 0.0, 0.402], ["C", 0.1667, 0.3333, 0.402], ["C", 0.3333, 0.6667, 0.402], ["C", 0.3333, 0.1667, 0.402], ["C", 0.5, 0.5, 0.402], ["C", 0.6667, 0.8333, 0.402], ["C", 0.5, 1.0, 0.402], ["C", 0.6667, 0.3333, 0.402], ["C", 0.8333, 0.6667, 0.402], ["C", 0.8333, 0.1667, 0.402], ["Si", 1.0, 0.5, 0.3624], ["Si", 0.1667, 0.8333, 0.3624], ["Si", 0.0, 0.0, 0.3624], ["Si", 0.1667, 0.3333, 0.3624], ["Si", 0.3333, 0.6667, 0.3624], ["Si", 0.3333, 0.1667, 0.3624], ["Si", 0.5, 0.5, 0.3624], ["Si", 0.6667, 0.8333, 0.3624], ["Si", 0.5, 1.0, 0.3624], ["Si", 0.6667, 0.3333, 0.3624], ["Si", 0.8333, 0.6667, 0.3624], ["Si", 0.8333, 0.1667, 0.3624], ["C", 0.1667, 0.6667, 0.3492], ["C", 0.3333, 0.0, 0.3492], ["C", 0.1667, 0.1667, 0.3492], ["C", 0.3333, 0.5, 0.3492], ["C", 0.5, 0.8333, 0.3492], ["C", 0.5, 0.3333, 0.3492], ["C", 0.6667, 0.6667, 0.3492], ["C", 0.8333, 0.0, 0.3492], ["C", 0.6667, 0.1667, 0.3492], ["C", 0.8333, 0.5, 0.3492], ["C", 0.0, 0.8333, 0.3492], ["C", 0.0, 0.3333, 0.3492], ["H", 0.1667, 0.6667, 0.3269], ["H", 0.3333, 0.0, 0.3269], ["H", 0.1667, 0.1667, 0.3269], ["H", 0.3333, 0.5, 0.3269], ["H", 0.5, 0.8333, 0.3269], ["H", 0.5, 0.3333, 0.3269], ["H", 0.6667, 0.6667, 0.3269], ["H", 0.8333, 0.0, 0.3269], ["H", 0.6667, 0.1667, 0.3269], ["H", 0.8333, 0.5, 0.3269], ["H", 0.0, 0.8333, 0.3269], ["H", 0.0, 0.3333, 0.3269], ["Si", 0.998, 0.495, 0.0018], ["Si", 0.1607, 0.8259, 0.0003], ["Si", 0.0063, 0.001, 0.9988], ["Si", 0.1561, 0.3289, 0.9982], ["Si", 0.3315, 0.6704, 0.9996], ["Si", 0.3348, 0.1688, 0.0], ["Si", 0.4971, 0.5009, 0.0001], ["Si", 0.6634, 0.8304, 0.0004], ["Si", 0.5019, 0.9989, 0.9995], ["Si", 0.6634, 0.334, 0.0003], ["Si", 0.8326, 0.664, 0.9995], ["Si", 0.8288, 0.1631, 0.0009], ["C", 0.1644, 0.6636, 0.014], ["C", 0.3315, 0.9972, 0.0116], ["C", 0.1676, 0.1685, 0.0126], ["C", 0.3277, 0.4989, 0.0113], ["C", 0.4996, 0.833, 0.0137], ["C", 0.4982, 0.3349, 0.0135], ["C", 0.6659, 0.6655, 0.0127], ["C", 0.8343, 0.9974, 0.012], ["C", 0.6639, 0.1664, 0.0131], ["C", 0.8319, 0.4984, 0.0134], ["C", 0.9981, 0.832, 0.0129], ["C", 0.9948, 0.3285, 0.0141], ["Si", 0.1665, 0.6661, 0.0529], ["Si", 0.333, 0.9992, 0.052], ["Si", 0.1669, 0.1674, 0.0522], ["Si", 0.3317, 0.4994, 0.0518], ["Si", 0.4998, 0.8332, 0.0527], ["Si", 0.4995, 0.3338, 0.0527], ["Si", 0.6667, 0.6665, 0.0524], ["Si", 0.8339, 0.9993, 0.0521], ["Si", 0.6661, 0.1667, 0.0526], ["Si", 0.8328, 0.4996, 0.0526], ["Si", 0.9996, 0.8331, 0.0524], ["Si", 0.9991, 0.3322, 0.0529], ["C", 0.1667, 0.5, 0.0657], ["C", 0.3333, 0.8333, 0.0657], ["C", 0.1667, 1.0, 0.0657], ["C", 0.3333, 0.3333, 0.0657], ["C", 0.5, 0.6667, 0.0657], ["C", 0.5, 0.1667, 0.0657], ["C", 0.6667, 0.5, 0.0657], ["C", 0.8333, 0.8333, 0.0657], ["C", 0.6667, 1.0, 0.0657], ["C", 0.8333, 0.3333, 0.0657], ["C", 0.0, 0.6667, 0.0657], ["C", 0.0, 0.1667, 0.0657], ["Si", 0.1667, 0.5, 0.1053], ["Si", 0.3333, 0.8333, 0.1053], ["Si", 0.1667, 1.0, 0.1053], ["Si", 0.3333, 0.3333, 0.1053], ["Si", 0.5, 0.6667, 0.1053], ["Si", 0.5, 0.1667, 0.1053], ["Si", 0.6667, 0.5, 0.1053], ["Si", 0.8333, 0.8333, 0.1053], ["Si", 0.6667, 1.0, 0.1053], ["Si", 0.8333, 0.3333, 0.1053], ["Si", 0.0, 0.6667, 0.1053], ["Si", 0.0, 0.1667, 0.1053], ["C", 0.1667, 0.6667, 0.1185], ["C", 0.3333, 0.0, 0.1185], ["C", 0.1667, 0.1667, 0.1185], ["C", 0.3333, 0.5, 0.1185], ["C", 0.5, 0.8333, 0.1185], ["C", 0.5, 0.3333, 0.1185], ["C", 0.6667, 0.6667, 0.1185], ["C", 0.8333, 0.0, 0.1185], ["C", 0.6667, 0.1667, 0.1185], ["C", 0.8333, 0.5, 0.1185], ["C", 0.0, 0.8333, 0.1185], ["C", 0.0, 0.3333, 0.1185], ["Si", 0.1667, 0.6667, 0.158], ["Si", 0.3333, 0.0, 0.158], ["Si", 0.1667, 0.1667, 0.158], ["Si", 0.3333, 0.5, 0.158], ["Si", 0.5, 0.8333, 0.158], ["Si", 0.5, 0.3333, 0.158], ["Si", 0.6667, 0.6667, 0.158], ["Si", 0.8333, 0.0, 0.158], ["Si", 0.6667, 0.1667, 0.158], ["Si", 0.8333, 0.5, 0.158], ["Si", 0.0, 0.8333, 0.158], ["Si", 0.0, 0.3333, 0.158], ["C", 1.0, 0.5, 0.171], ["C", 0.1667, 0.8333, 0.171], ["C", 0.0, 0.0, 0.171], ["C", 0.1667, 0.3333, 0.171], ["C", 0.3333, 0.6667, 0.171], ["C", 0.3333, 0.1667, 0.171], ["C", 0.5, 0.5, 0.171], ["C", 0.6667, 0.8333, 0.171], ["C", 0.5, 1.0, 0.171], ["C", 0.6667, 0.3333, 0.171], ["C", 0.8333, 0.6667, 0.171], ["C", 0.8333, 0.1667, 0.171], ["Si", 1.0, 0.5, 0.2106], ["Si", 0.1667, 0.8333, 0.2106], ["Si", 0.0, 0.0, 0.2106], ["Si", 0.1667, 0.3333, 0.2106], ["Si", 0.3333, 0.6667, 0.2106], ["Si", 0.3333, 0.1667, 0.2106], ["Si", 0.5, 0.5, 0.2106], ["Si", 0.6667, 0.8333, 0.2106], ["Si", 0.5, 1.0, 0.2106], ["Si", 0.6667, 0.3333, 0.2106], ["Si", 0.8333, 0.6667, 0.2106], ["Si", 0.8333, 0.1667, 0.2106], ["C", 0.1667, 0.6667, 0.2238], ["C", 0.3333, 0.0, 0.2238], ["C", 0.1667, 0.1667, 0.2238], ["C", 0.3333, 0.5, 0.2238], ["C", 0.5, 0.8333, 0.2238], ["C", 0.5, 0.3333, 0.2238], ["C", 0.6667, 0.6667, 0.2238], ["C", 0.8333, 0.0, 0.2238], ["C", 0.6667, 0.1667, 0.2238], ["C", 0.8333, 0.5, 0.2238], ["C", 0.0, 0.8333, 0.2238], ["C", 0.0, 0.3333, 0.2238], ["H", 0.1667, 0.6667, 0.2461], ["H", 0.3333, 0.0, 0.2461], ["H", 0.1667, 0.1667, 0.2461], ["H", 0.3333, 0.5, 0.2461], ["H", 0.5, 0.8333, 0.2461], ["H", 0.5, 0.3333, 0.2461], ["H", 0.6667, 0.6667, 0.2461], ["H", 0.8333, 0.0, 0.2461], ["H", 0.6667, 0.1667, 0.2461], ["H", 0.8333, 0.5, 0.2461], ["H", 0.0, 0.8333, 0.2461], ["H", 0.0, 0.3333, 0.2461], ["O", 0.5083, 0.4192, 0.7164], ["Nb", 0.9095, 0.845, 0.8824], ["Nb", 0.2535, 0.4584, 0.8821], ["O", 0.6501, 0.3372, 0.9664], ["Nb", 0.1141, 0.903, 0.8169], ["O", 0.6887, 0.8616, 0.6077], ["O", 0.2005, 0.3639, 0.6917], ["O", 0.7907, 0.4471, 0.773], ["O", 0.4941, 0.8986, 0.9171], ["O", 0.8909, 0.4271, 0.9222], ["O", 0.7091, 0.7696, 0.7998], ["O", 0.5549, 0.2089, 0.9152], ["O", 0.5017, 0.4787, 0.6067], ["O", 0.8897, 0.0119, 0.8617], ["O", 0.0329, 0.0173, 0.9068], ["Nb", 0.1775, 0.085, 0.9336], ["O", 0.6769, 0.0056, 0.6543], ["Nb", 0.4905, 0.3359, 0.6326], ["O", 0.1159, 0.3116, 0.9648], ["O", 0.4309, 0.5154, 0.8653], ["O", 0.167, 0.3359, 0.6101], ["Nb", 0.8249, 0.3252, 0.8137], ["O", 0.2631, 0.9735, 0.9261], ["Nb", 0.6693, 0.4185, 0.7393], ["O", 0.8329, 0.165, 0.606], ["O", 0.6798, 0.3485, 0.6073], ["O", 0.6507, 0.8249, 0.9656], ["O", 0.1701, 0.6848, 0.9192], ["O", 0.3549, 0.9183, 0.7423], ["Nb", 0.9178, 0.4821, 0.7002], ["O", 0.513, 0.993, 0.965], ["O", 0.0392, 0.4187, 0.8066], ["O", 0.9774, 0.0043, 0.6077], ["O", 0.4027, 0.5898, 0.9154], ["O", 0.0124, 0.6664, 0.6517], ["O", 0.0476, 0.8655, 0.8559], ["Hf", 0.5651, 0.6564, 0.8377], ["O", 0.3739, 0.615, 0.8146], ["O", 0.187, 0.7631, 0.825], ["O", 0.9571, 0.7653, 0.7963], ["O", 0.5453, 0.9165, 0.7753], ["Nb", 0.6797, 0.9284, 0.8016], ["Nb", 0.5713, 0.6428, 0.9329], ["O", 0.9982, 0.5151, 0.6074], ["Nb", 0.5164, 0.3142, 0.9361], ["O", 0.3472, 0.1812, 0.9658], ["Nb", 0.9633, 0.3169, 0.9378], ["Nb", 0.2698, 0.717, 0.7406], ["O", 0.8582, 0.1048, 0.8031], ["O", 0.366, 0.1819, 0.6066], ["O", 0.2053, 0.6529, 0.7744], ["O", 0.2899, 0.0069, 0.7961], ["O", 0.2572, 0.342, 0.7508], ["O", 0.5925, 0.8682, 0.8353], ["Nb", 0.6731, 0.9828, 0.9364], ["Hf", 0.9705, 0.6272, 0.9388], ["O", 0.9214, 0.7213, 0.9077], ["Nb", 0.1976, 0.598, 0.8191], ["O", 0.8363, 0.6534, 0.6074], ["Nb", 0.761, 0.5908, 0.7949], ["Nb", 0.8367, 0.0291, 0.6288], ["O", 0.0382, 0.0092, 0.965], ["Nb", 0.186, 0.6909, 0.6334], ["O", 0.5055, 0.0041, 0.6064], ["O", 0.6175, 0.5109, 0.9183], ["O", 0.6625, 0.5691, 0.7595], ["O", 0.8615, 0.252, 0.8453], ["O", 0.8599, 0.3968, 0.6634], ["O", 0.5357, 0.2294, 0.7495], ["O", 0.1466, 0.798, 0.9661], ["O", 0.9868, 0.162, 0.6542], ["O", 0.1745, 0.8216, 0.6068], ["Nb", 0.317, 0.8283, 0.9385], ["O", 0.314, 0.6696, 0.607], ["O", 0.1081, 0.3657, 0.9117], ["O", 0.7366, 0.726, 0.8636], ["O", 0.319, 0.2643, 0.9189], ["O", 0.8169, 0.137, 0.9169], ["O", 0.51, 0.1752, 0.6539], ["O", 0.8136, 0.3376, 0.724], ["O", 0.8055, 0.5603, 0.7085], ["Nb", 0.5093, 0.0096, 0.6447], ["O", 0.196, 0.5618, 0.8603], ["O", 0.3348, 0.6989, 0.9657], ["O", 0.3383, 0.8414, 0.6559], ["O", 0.1074, 0.6174, 0.7155], ["O", 0.079, 0.0618, 0.8186], ["O", 0.1658, 0.5181, 0.652], ["O", 0.7078, 0.8372, 0.9171], ["O", 0.6649, 0.4812, 0.651], ["O", 0.8169, 0.1536, 0.9663], ["O", 0.6385, 0.1767, 0.8006], ["Hf", 0.4657, 0.0559, 0.7742], ["O", 0.8267, 0.4909, 0.8242], ["O", 0.9988, 0.4853, 0.9675], ["Nb", 0.345, 0.4392, 0.7218], ["Nb", 0.9857, 0.1558, 0.8384], ["O", 0.5012, 0.5119, 0.9657], ["O", 0.5994, 0.5115, 0.817], ["O", 0.3843, 0.6372, 0.7282], ["Nb", 0.8385, 0.5144, 0.634], ["Nb", 0.164, 0.3408, 0.6522], ["O", 0.8392, 0.6567, 0.9655], ["O", 0.151, 0.2895, 0.859], ["O", 0.3403, 0.3303, 0.6526]]}, "definitions": "The barrier for holes is the channel's valence edge less the insulator's, and that for electrons is the insulator's conduction edge less the channel's. By our own rule, the glass's valence edge passes over one filled level for every 20 anions, which in oxides usually puts it 0.2 to 0.7 eV under the highest, and with nitrogen can put it further. Its conduction edge passes over up to as many empty levels that are spread over fewer than ten atoms.", "run_times": ["r²SCAN and HSE06 on the channel's crystal (8 atoms): 8 s on 16 vCPUs (Intel Xeon).", "melt, quench and vibrations of the glass with PET-MAD, 6 runs (100 atoms): 1,700 to 2,120 s each on 4 vCPUs (AMD EPYC).", "r²SCAN relaxation of the glass in the DFT code, 6 runs (100 atoms): 446 to 1,122 s each on 16 vCPUs (AMD EPYC, Intel Xeon).", "levels of the glass in the DFT code, once with HSE06 and twice with dielectric-dependent PBE0, 6 runs (100 atoms): 338 to 763 s each on 16 vCPUs (AMD EPYC, Intel Xeon).", "melt and quench of the insulator on the channel with PET-MAD, 10 runs (273 atoms): 1,154 to 2,070 s each on 16 vCPUs (AMD EPYC).", "r²SCAN relaxation of the stack in the DFT code, 10 runs (369 atoms): 329 to 672 s each on 16 vCPUs (AMD EPYC, Intel Xeon)."]}